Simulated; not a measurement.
{"formula": "BaRuO4", "space_group": "P2_1/c", "property": "vacancy", "of": {"defect": "O vacancy", "site": ["O", "4e", 0.4034, 0.2264, 0.1272], "charge": 0}, "method": {"name": "r²SCAN supercell, relaxed in a fixed cell", "program": "dft", "known_error": "In 25 pure metals the vacancy's energy was 0.3 eV from the measured one on average and up to 1.1 eV off, and O's in twelve oxides 0.8 eV and up to 1.9; no alloy or metallic compound was checked, and of magnetic compounds only two oxides, whose O vacancies were 0.3 and 0.9 eV too high."}, "notes": ["It is in an antiferromagnetic supercell of 96 atoms that repeats every 12.0 Å.", "Only the neutral defect was calculated, though in a crystal with a gap a charged one may cost less.", "An element's sites are numbered in the order in which the structure lists them.", "The remaining notes are on the crystal's structure and ground state.", "r²SCAN can choose the wrong magnetic order, or give one to a crystal that really has none."], "caution": "Some of these results are doubtful; see the notes after them.", "structure": {"cell": {"a": 7.259, "b": 7.825, "c": 9.084, "beta": 126.69}, "sites": [["Ba", "4e", 0.1707, 0.1571, 0.2771], ["Ru", "4e", 0.3103, 0.6698, 0.1965], ["O", "4e", 0.1079, 0.6602, 0.6124], ["O", "4e", 0.1976, 0.5028, 0.251], ["O", "4e", 0.3222, 0.621, 0.0111], ["O", "4e", 0.4034, 0.2264, 0.1272]], "relaxed_in": "r²SCAN", "starting_structure": "a calculated one from the Alexandria database"}, "values": {"formation_energy_with_its_atom_put_in_its_element_eV": 2.16, "the_same_with_no_atom_moved_eV": 2.95, "element_as": "O₂ molecules", "change_of_net_moment_muB": 0.0}, "ground_state": {"method": "r²SCAN", "program": "dft", "energy_above_hull_meV_per_atom": 2, "magnetic_order": "antiferromagnetic"}, "notes_on_the_results": {"notes": ["Of the sites that DFT relaxed, the cheapest is O4.", "Relaxing moves the nearest atom, Ru, by 0.24 Å outwards.", "The crystal's gap in r²SCAN is 1.19 eV, and the vacancy leaves no level deep in it, and no free electrons or holes. Its filled levels lie in the valence band or near it, so any electrons that it frees lie that low, which doesn't rule out a deep donor.", "A learned potential (PET-OMat) gave DFT its first guesses, and found no other low minimum by pushing the atoms around this vacancy. From the undistorted crystal, DFT reached the same energy. Also relaxed: O3, 0.01 eV higher (its largest move is O's 0.26 Å); O1, 0.02 eV higher (its largest move is O's 0.58 Å and its shortest new contact is Ba–O at 2.81 Å); O2, 0.07 eV higher (its largest move is Ru's 0.62 Å and its shortest new contact is O–Ru at 2.48 Å).", "The crystal lies above a mixture that has elemental O, so O's chemical potential in it may be above the element's, which would raise the energy by as much.", "The remaining notes are on the crystal's structure and ground state.", "Without a U, the gap in r²SCAN of a compound with moments on an open d shell can be several times too narrow.", "The ground state leaves out spin–orbit coupling, which is strong on Ru, and can change or remove the moments, and with them the order and any gap."]}, "run_times": {"this_property": ["The learned potential PET-OMat, relaxations of a supercell with a vacancy (95 atoms, 4 defect positions): 4.6 min on 16 vCPUs (AMD EPYC).", "r²SCAN relaxation in a fixed cell, 8 runs (4 k-points, spin-polarised): from 98 s (95 atoms, 6 steps) to 3.7 min (95 atoms, 10 steps) on 16 vCPUs, summing to 17 min.", "r²SCAN single point, 10 runs (spin-polarised): from 18 s (48 atoms, 24 k-points) to 2.6 min (95 atoms, 12 k-points) on 16 vCPUs (AMD EPYC), summing to 13 min.", "Together these used 9.1 vCPU-hours.", "Its runs, timed or not, include those on the perfect crystal, but not any shared ones behind its element's energy."]}}